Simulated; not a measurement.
{"formula": "SrY2PdO5", "space_group": "P4/mbm", "property": "dielectric response", "method": {"name": "r²SCAN perturbation theory, at 0 K", "program": "dft", "known_error": "In our tests against measurements, in r²SCAN, electronic permittivities under 5, in transition metals' compounds, were typically 10% off (4 crystals), and static ones over 40 were from 6 to 130% too high, the largest worst (8, mostly measured at room temperature)."}, "notes": ["The indices and the reflectance, at normal incidence, hold well below the gap and above the vibrations, and the polarisability is by Clausius and Mossotti's relation. A single permittivity is a mean over directions, and the single index and the reflectance follow from the mean electronic permittivity. The principal indices are listed lowest first, and the birefringence is their spread.", "Tensors have x along a and y in the plane of a and b, and a Born tensor is that of the atom at its site's listed position, with a row for each direction of the field. An element's sites are numbered in the structure's order.", "The listed frequencies are harmonic, at Γ and transverse, with each degenerate set given once, and a negative one is imaginary. Stability away from Γ wasn't calculated.", "The remaining notes are on the crystal's structure and ground state.", "In our tests on compounds of Rh, Ir, Pd, Pt or Au with oxygen or a halogen, the gap in r²SCAN was typically 30 to 50% narrower than HSE06's, which may itself be too wide."], "caution": "Some of these results are doubtful; see the notes after them.", "values": {"static_permittivity": 47.6, "electronic_permittivity": 4.86, "ionic_permittivity": 42.8, "refractive_index": 2.2, "principal_refractive_indices": [2.163, 2.163, 2.283], "birefringence": 0.119, "reflectance_below_the_gap": 0.141, "electronic_polarisability_Å3_per_formula_unit": 16.2, "static_permittivity_tensor": [[27.2, 0, 0], [0, 27.2, 0], [0, 0, 88.5]], "electronic_permittivity_tensor": [[4.68, 0, 0], [0, 4.68, 0], [0, 0, 5.21]], "born_charges_e": [{"site": "Sr", "mean": 2.67, "tensor": [[2.74, -0.06, 0], [0.06, 2.74, 0], [0, 0, 2.52]]}, {"site": "Y", "mean": 4.08, "tensor": [[4.09, 0.46, 0], [0.46, 4.09, 0], [0, 0, 4.07]]}, {"site": "Pd", "mean": 1.12, "tensor": [[0.42, -1.03, 0], [-1.03, 0.42, 0], [0, 0, 2.5]]}, {"site": "O1", "mean": -2.6, "tensor": [[-2.9, 0.37, 0], [-0.37, -2.9, 0], [0, 0, -1.99]]}, {"site": "O2", "mean": -2.34, "tensor": [[-2.11, -0.4, 0.46], [-0.4, -2.11, 0.46], [0.66, 0.66, -2.79]]}], "infrared_active_frequencies_cm-1": [41, 92, 97, 135, 173, 210, 217, 235, 311, 326, 355, 369, 452, 633, 697], "permittivity_that_each_adds": [25.8, 0.06, 5.14, 2.55, 2.76, 1.55, 0.2, 1.77, 0.88, 0.06, 0.4, 0.84, 0.0, 0.52, 0.28], "other_optical_frequencies_cm-1": [-19, 60, 97, 99, 144, 170, 177, 190, 209, 213, 224, 240, 303, 321, 353, 374, 376, 391, 626, 654, 733, 746], "highest_polar_longitudinal_frequency_cm-1": 747}, "structure": {"cell": {"a": 6.458, "c": 5.795}, "sites": [["Sr", "2a", 0, 0, 0], ["Y", "4h", 0.173, 0.673, 0.5], ["Pd", "2d", 0, 0.5, 0], ["O", "2b", 0, 0, 0.5], ["O", "8k", 0.3556, 0.8556, 0.2542]], "relaxed_in": "r²SCAN", "starting_structure": "a calculated one from the Alexandria database"}, "ground_state": {"method": "r²SCAN", "program": "dft", "energy_above_hull_meV_per_atom": 56, "magnetic_order": "none"}, "notes_on_the_results": {"notes": ["Of the 42.8 that the ions add to the mean permittivity, 25.8 comes from the vibration at 41 cm⁻¹ (kinetic energy 74% Sr and 15% O) and 5.14 from that at 97 cm⁻¹ (76% Sr and 12% O).", "The lowest optical vibration's kinetic energy is 94% O, and the highest one's 98% O.", "The lowest frequency is too near zero to tell whether the crystal would distort, since for such a vibration a real one under 31 cm⁻¹ can't be told from an imaginary one.", "By site, the lowest vibration's kinetic energy is 51% O1 and 44% O2.", "The structure's symmetry forbids piezoelectricity."]}, "run_times": {"this_property": ["r²SCAN DFPT Γ-point phonons, permittivity and Born charges with their ground state (18 atoms, 54 k-points, further k-points of its own for the field's response): 57 s on 16 vCPUs (Intel Xeon).", "r²SCAN DFPT Γ-point phonons with their ground state (18 atoms, 250 k-points): 2.0 min on 16 vCPUs (Intel Xeon).", "Together these used 47 vCPU-minutes."]}}